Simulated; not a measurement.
{"formula": "C8H8Cl2N4", "space_group": "P-1", "property": "band gap", "method": {"name": "HSE06, without phonons or spin–orbit coupling, but for the values that name the coupling", "program": "dft", "known_error": "In our tests on crystals of molecules or rare-gas atoms, HSE06's gap was 2 to 4.6 eV narrower than our G₀W₀'s and 3.8 narrower than one measured band gap, though 0.3 above one edge of absorption."}, "notes": ["Coordinates of k are in the reciprocal axes of the conventional cell."], "values": {"band_gap_eV": 4.11, "gap_type": "direct", "valence_top_at": "zone-boundary point k = (0.5, 0.5, 0)", "conduction_bottom_at": "zone-boundary point k = (0.5, 0.5, 0)", "least_direct_gap_eV": 4.11, "band_gap_with_spin_orbit_eV": 4.11}, "structure": {"cell": {"a": 6.913, "b": 8.217, "c": 8.906, "alpha": 70.1, "beta": 83.34, "gamma": 72.98}, "sites": [["C", "2i", 0.0663, 0.309, 0.4208], ["C", "2i", 0.2381, 0.0449, 0.9061], ["C", "2i", 0.2375, 0.2983, 0.9427], ["C", "2i", 0.2539, 0.4886, 0.0485], ["C", "2i", 0.2606, 0.2075, 0.1093], ["C", "2i", 0.2744, 0.313, 0.3453], ["C", "2i", 0.2761, 0.0253, 0.1617], ["C", "2i", 0.3457, 0.4615, 0.366], ["H", "2i", 0.0442, 0.5633, 0.6333], ["H", "2i", 0.0161, 0.2018, 0.4051], ["H", "2i", 0.0738, 0.2853, 0.5483], ["H", "2i", 0.2377, 0.5923, 0.317], ["H", "2i", 0.2575, 0.6121, 0.0651], ["H", "2i", 0.355, 0.4368, 0.4936], ["H", "2i", 0.3836, 0.1837, 0.3981], ["H", "2i", 0.4939, 0.4665, 0.3096], ["N", "2i", 0.2237, 0.2171, 0.8385], ["N", "2i", 0.2346, 0.4733, 0.9081], ["N", "2i", 0.2644, 0.9436, 0.0593], ["N", "2i", 0.2706, 0.3344, 0.1739], ["Cl", "2i", 0.2267, 0.9262, 0.7797], ["Cl", "2i", 0.3147, 0.8939, 0.3588]], "relaxed_in": "r²SCAN+rVV10", "starting_structure": "a measured one from the Crystallography Open Database"}, "ground_state": {"method": "r²SCAN+rVV10", "program": "dft", "energy_above_hull_meV_per_atom": 302, "band_gap_eV": 3.35, "magnetic_order": "none"}, "notes_on_the_results": {"notes": ["Spin–orbit coupling doesn't change the gap in r²SCAN on this structure, and so is taken not to change HSE06's."]}, "run_times": {"this_property": ["HSE06 single point with band energies (44 atoms, 12 k-points, bands at 6 k-points): 21 s on 16 vCPUs (Intel Xeon).", "r²SCAN single point, 2 runs (44 atoms): 6 s (24 k-points) and 32 s (96 k-points) on 16 vCPUs.", "r²SCAN single point with band energies, 3 runs (44 atoms, 24 k-points): from 6 s (bands at 30 k-points) to 16 s (bands at 107 k-points) on 16 vCPUs (AMD EPYC), summing to 31 s.", "r²SCAN+SOC single point with band energies (44 atoms, 24 k-points, with a search for the band edges over many further k-points): 14 s on 16 vCPUs (AMD EPYC).", "Together these used 28 vCPU-minutes.", "Of these, the runs added for a study of the band edges with spin–orbit coupling (methods run: r²SCAN, r²SCAN+SOC) used 22 vCPU-minutes.", "A calculation may also rest on runs that weren't added for it."]}}